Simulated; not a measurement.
{"title": "Diffusion of Ag through C49 TiSi₂, by Ti vacancies", "series": ["Ag in silicides, on a metal's site", "Guests in C49 TiSi₂, on the Ti site"], "method": "Plane-wave PAW DFT in our DFT code, in a neutral periodic cell of the ideal crystal, of fixed size, at 0 K, with no zero-point energy or spin–orbit coupling. The learned potential PET-OMat-S 1.0 proposed starting structures, and gives none of the values. r²SCAN relaxed them with quicker settings: a 2×2×2 k-mesh, a smearing of 0.2 eV, coarser grids, larger cores for a host's late metals, and plane waves that fade out around 390 eV. r²SCAN's energies are single points at those structures, on a 5×5×5 mesh (interpolated from a coarser one) with that cutoff at 450 eV and a search for lower electronic and magnetic states, and are extrapolated from a smearing of 0.1 eV to none. PBEsol, RPBE and optB86b-vdW gave single points on the coarse mesh, with spin only where r²SCAN has moments and with those structures stretched to each one's own lattice, and take r²SCAN's correction for the mesh.", "search": "The potential found 40 forms and tried 204 paths between them. r²SCAN then made 22 relaxations, screened the saddles that could matter by single points, and made 27 climbing-image elastic bands, from bent starts. No saddle's vibrations were calculated. The search allows one vacancy, within 6.0 Å of the guest, and at most one host atom on a wrong site, so it leaves out clusters of vacancies. This is diffusion through the perfect lattice, while in a real film grain boundaries are often much faster.", "definitions": "The migration barrier is the highest saddle of the lowest path found on which the guest can travel without end, over the defect's lowest form. The pair has to travel as a whole, so the vacancy must also get round the guest, or leave it and come back. A binding energy is positive where the two attract. The activation energies are the highest saddle over the lone guest on its site, with and without the cost of making the vacancy, and hold at low temperature while few guests are paired. But where a vacancy costs less than the binding energy, most guests on these sites are paired in equilibrium, so the one with equilibrium vacancies counts from the pair, and equals the migration barrier. Clusters aren't allowed for. A guest that prefers another sort of site has to pay that difference too. A removed host atom goes to a reservoir at either of two limits. Each is where the host meets that pure element (hexagonal close-packed Ti; diamond-cubic Si) or, if that comes first, where the other element's vacancies cost nothing. Each method has its own limits, which are named as in r²SCAN. These are outer bounds, which ignore antisites, the host's other compounds and any that the guest would form. A relaxation volume is by how much the defect would swell the crystal at a fixed shape (which the bulk modulus also assumes), and directions are on the conventional cell's three axes.", "known_errors": "Against measurements, the main method's activation energies with equilibrium vacancies, taken at a pure element's chemical potential or midway between the two and not at these records' narrower limits, were 51% off on average (2.25 eV, and at worst 101% too high, for Mo in MoSi₂) for 10 cases in TiC, ZrC, NbC, NiAl, MoSi₂, TiSi₂, CoSi₂ and TiN, and 9 were too high. That misses our mark for the values. The other functionals erred alike. The cell's size and the search's limits explain a part. The rest, which wasn't tested, is probably that real samples are off stoichiometry, and diffuse by clusters of defects or along boundaries. So diffusion in a real film may be many decades faster. The barrier wasn't checked apart from the other terms. In tests, a final mesh 1.6 times as dense moved 9 barriers by 0.01 eV on average (0.4% of their size, and 0.03 eV at most), and 21 vacancies' formation energies by 0.03 eV on average (1.4% of their size, and 0.13 eV at most). Cells of twice the size moved 14 barriers by 0.09 eV on average (3.0% of their size, and 0.39 eV at most), and 12 vacancies' formation energies by 0.07 eV on average (2.3% of their size, and 0.29 eV at most). VASP in our DFT code's place moved 7 barriers by 0.01 eV on average (0.3% of their size, and 0.02 eV at most), and 4 vacancies' formation energies by 0.01 eV on average (0.3% of their size, and 0.02 eV at most). The search can miss a lower path or form. Of 53 routes that a test searched again, twice as hard and with other potentials, 4 ended with a saddle or a resting form over 0.1 eV lower, and 2 with one that much higher, by up to 23% of the barrier. Binding energies are less sure in proportion. The denser mesh moved 7 of them by 0.03 eV on average (9% of their size, and 0.06 eV at most), and the larger cells moved 10 by 0.04 eV (10%, and 0.14 eV at most).", "doubts": ["Some of these results are doubtful; see the notes after them."], "host": {"name": "C49 TiSi₂", "structure": "ZrSi₂ type (C49)", "space_group": "Cmcm (63)", "r²SCAN lattice constants, Å": [3.527, 13.514, 3.565], "r²SCAN bulk modulus, GPa": 139, "supercell": "120 sites, at least 13.2 Å from their images", "formation energy, eV per atom": {"r²SCAN": -0.55, "PBEsol": -0.67, "RPBE": -0.52, "optB86b-vdW": -0.57}, "r²SCAN mean Bader charges, e": {"Ti": 1.25, "Si": -0.62}, "r²SCAN chemical potentials, in eV from the pure elements'": {"Ti-rich (where Si vacancies cost nothing)": {"Ti": -0.25, "Si": -0.71}, "Si-rich": {"Ti": -1.66, "Si": 0.0}}}, "values": {"migration barrier, eV": {"r²SCAN": 4.46, "PBEsol": 4.36, "RPBE": 4.01, "optB86b-vdW": 4.15}, "vacancy's formation energy, eV": {"against pure Ti": {"r²SCAN": 2.93, "PBEsol": 2.94, "RPBE": 2.59, "optB86b-vdW": 2.79}, "Ti-rich (where Si vacancies cost nothing)": {"r²SCAN": 2.68, "PBEsol": 2.94, "RPBE": 2.4, "optB86b-vdW": 2.79}, "Si-rich": {"r²SCAN": 1.27, "PBEsol": 0.93, "RPBE": 1.03, "optB86b-vdW": 1.09}}, "activation energy with equilibrium vacancies, eV": {"Ti-rich (where Si vacancies cost nothing)": {"r²SCAN": 6.86, "PBEsol": 6.94, "RPBE": 6.14, "optB86b-vdW": 6.63}, "Si-rich": {"r²SCAN": 5.45, "PBEsol": 4.93, "RPBE": 4.76, "optB86b-vdW": 4.94}}, "binding energy of the lowest pair, eV": {"r²SCAN": 0.28, "PBEsol": 0.36, "RPBE": 0.27, "optB86b-vdW": 0.31}, "activation energy at a fixed concentration of vacancies, eV": {"r²SCAN": 4.18, "PBEsol": 4.0, "RPBE": 3.74, "optB86b-vdW": 3.84}, "r²SCAN binding energy of a pair 4.84 Å apart, partly with the quicker settings, eV": 0.19, "the path's highest hop that moves the guest": {"in which": "an atom of Si moves 2.79 Å and the guest moves 2.42 Å", "its top over the lowest pair, eV": {"r²SCAN": 3.27, "PBEsol": 3.1, "RPBE": 2.92, "optB86b-vdW": 3.04}}, "directions": "That barrier is for travel along [0 0 1] or any equivalent. No way in all three dimensions was established. A vacancy that goes further than 6.0 Å from the guest wasn't tried, and might open more directions at that barrier.", "migration barrier within the (0 1 0) plane or any equivalent (an upper bound), eV": {"r²SCAN": 5.33, "PBEsol": 5.56, "RPBE": 4.95, "optB86b-vdW": 5.2}, "agreement": "r²SCAN, PBEsol, RPBE and optB86b-vdW put the migration barrier from 4.01 to 4.46 eV, a spread of 10% of r²SCAN's value."}, "rates": {"about": "Each is log₁₀ of a rate in s⁻¹, as ν exp(−E/kT) with that functional's energy. ν is 5.2 THz, the frequency in a sine-shaped well of the limiting hop's r²SCAN height, length and mass. That leaves out the entropy and the number of equivalent hops, which can add two or more decades, and an error of 0.1 eV is 0.75 decades at 400 °C.", "one pair's passages over the highest saddle": {"100 °C": {"r²SCAN": -47.5, "PBEsol": -46.2, "RPBE": -41.4, "optB86b-vdW": -43.4}, "400 °C": {"r²SCAN": -20.6, "PBEsol": -19.9, "RPBE": -17.3, "optB86b-vdW": -18.4}, "800 °C": {"r²SCAN": -8.2, "PBEsol": -7.8, "RPBE": -6.1, "optB86b-vdW": -6.8}}}, "the lowest form, in r²SCAN": {"form": "The guest lies off the sites, 0.71 Å from the nearest. Empty sites: Ti (0.7 Å from the guest), Ti (4.3 Å from the guest).", "guest's nearest atoms' distances, Å": {"Si": [2.46, 2.49, 2.52, 2.62, 2.62, 2.8, 2.96, 3.08, 3.11, 3.18], "Ti": [3.0, 3.08]}, "guest's Bader charge, e": -0.29, "guest's Bader volume, Å³": 16.2, "guest's moment, μB": 0.0, "relaxation volume, Å³": 2.5, "atoms around the guest (x y z from it, Å)": "Si 1.89 0.44 1.50; Si -0.37 -2.11 1.27; Si -2.14 0.63 1.17; Si 1.47 -2.07 -0.63; Si 1.42 2.13 -0.56; Si 1.35 0.61 -2.38; Si -2.12 -1.97 -0.62; Ti -0.32 0.00 2.98; Si -0.37 -1.91 -2.38; Ti -0.38 2.82 1.17; Si -2.14 2.17 -0.65; Si -2.05 0.54 -2.37; Ti 3.18 -0.01 -0.64"}, "the highest saddle, in r²SCAN": {"on a hop in which": "an atom of Ti moves 3.66 Å", "guest's nearest atoms' distances, Å": {"Si": [2.52, 2.56, 2.63, 2.67, 2.75, 2.77, 2.95, 3.08, 3.18], "Ti": [2.82, 2.82, 2.83]}, "guest's moment, μB": 0.0, "relaxation volume, Å³": 16.1, "atoms around the guest (x y z from it, Å)": "Si -1.73 -0.01 -1.84; Si -1.75 -0.03 1.86; Si 1.84 -0.21 1.87; Si 1.83 -0.28 -1.92; Si 1.40 2.07 1.15; Si 1.80 1.85 -1.01; Ti 0.07 -2.12 1.86; Ti 0.05 -2.10 -1.88; Ti -1.00 2.34 1.23; Si -0.37 2.44 -1.61; Si -1.66 -2.60 -0.01; Si 1.79 -2.63 -0.02; Si -3.43 -0.03 -0.04"}, "path": {"about": "Energies here are r²SCAN's with the quicker settings, over form A, which is the lowest with the final ones. These hops can be repeated without end, and each round advances the guest by 3.57 Å along [0 0 1] on average.", "forms": {"A": {"energy, eV": 0.0, "form": "The guest lies off the sites, 0.71 Å from the nearest. Empty sites: Ti (0.7 Å from the guest), Ti (4.3 Å from the guest)."}, "B": {"energy, eV": 2.51, "form": "The guest lies off the sites, 1.85 Å from the nearest. Empty sites: Ti (2.8 Å from the guest), Ti (2.8 Å from the guest)."}, "C": {"energy, eV": 0.93, "form": "The guest is on a site of Si, 0.1 Å from its centre. Empty or shared sites: Ti (2.6 Å from the guest), Si (3.1 Å from the guest), Ti (4.5 Å from the guest). An atom of Si (2.6 Å from the guest) lies off the sites, 2.35 Å from an atom of Si. An atom of Si (3.2 Å from the guest) lies off the sites, 2.35 Å from an atom of Si."}, "D": {"energy, eV": 0.8, "form": "The guest is on a site of Si, 0.33 Å from its centre. Empty or shared site: Ti (2.4 Å from the guest). An atom of Si (2.7 Å from the guest) stands on a site of Ti."}}, "hops": [{"from": "A", "to": "B", "in which": "the guest moves 2.21 Å", "top, eV": 3.06}, {"from": "B", "to": "A", "in which": "the guest moves 2.21 Å", "top, eV": 3.06}, {"from": "A", "to": "C", "in which": "an atom of Si moves 2.79 Å and the guest moves 2.42 Å", "top, eV": 3.26}, {"from": "C", "to": "D", "in which": "an atom of Ti moves 3.66 Å", "top, eV": 4.44}, {"from": "D", "to": "C", "in which": "an atom of Ti moves 3.66 Å", "top, eV": 4.44}, {"from": "C", "to": "A", "in which": "an atom of Si moves 2.79 Å and the guest moves 2.42 Å", "top, eV": 3.26}]}, "notes_on_the_results": {"doubts": ["A host atom's hop limits the path, and atoms can take wrong sites well under its top. Cycles with two host atoms on wrong sites weren't tried, so the barrier is an upper bound."]}, "run_times": ["r²SCAN relaxation of the perfect supercell, in our DFT code (120 atoms): 64 s on 16 vCPUs (AMD EPYC).", "r²SCAN single points at the full cutoff, on the fine mesh with a search for lower electronic states, and on the coarse mesh, in our DFT code, 10 runs (119 to 120 atoms): 28 to 41 s each on one H100.", "single points in PBEsol, RPBE, optB86b-vdW, in our DFT code, 4 runs (119 to 120 atoms): 9 to 36 s each on one H100.", "relaxations of a reference crystal or molecule in each functional, in our DFT code, 8 runs (1 to 8 atoms): 6 to 66 s each on 8 vCPUs (AMD EPYC, Intel Xeon).", "a search for forms and paths with the learned potential PET-OMat-S 1.0, which only proposes structures (119 atoms): 2,223 s on 8 vCPUs (AMD EPYC).", "a stretch of the search for the lowest path, which is many r²SCAN relaxations and elastic bands, in our DFT code (119 atoms): 807 s on one H100.", "a search for single sites' forms with the learned potential PET-OMat-S 1.0, which only proposes structures, 2 runs (119 to 120 atoms): 103 to 320 s each on 4 vCPUs (AMD EPYC).", "r²SCAN relaxations of one site, in our DFT code, 2 runs (119 to 120 atoms): 80 to 164 s each on 8 vCPUs (AMD EPYC, AMD EPYC 9755)."]}